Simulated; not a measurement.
{"formula": "Ni5SnO4(BO3)2", "space_group": "Pnma", "property": "electric field gradients and quadrupole couplings", "method": {"name": "r²SCAN+U (U = 2.4 eV on Ni)", "program": "our DFT code", "known_error": "In our tests on 74 crystals, none a known magnet or with a U, 83 quadrupole couplings lay typically 10% from the measured ones, but small ones can be far off, and in four salts with nearly degenerate d orbitals Fe's Mössbauer splittings were mostly 1.6 to 3 times too large."}, "notes": ["The gradients are for atoms at rest. Vzz is the tensor's principal value of largest size. A coupling is the size of eQVzz/h, for the isotope's tabulated quadrupole moment Q (Stone, IAEA, INDC(NDS)-0833, 2021). A site's number counts its element's sites in the structure's order.", "Spin–orbit coupling is left out, which can move the gradients at and beside Sn. In our tests it moved some heavy elements' by next to nothing, and Bi's in Bi₂Se₃ by over half.", "The gradient at Ni1, Ni2, Ni3 and Ni4 is less sure than the known error says. In our repeats of gradients over 0.3 × 10²¹ V/m² that passed our other checks, our DFT code's and VASP's sizes differed by over a quarter at 17 of 48 sites of Ni and 12 of 44 of Ir, against 4% of all others.", "The gradients are those of the magnetic state, whose order, uneven filling of the orbitals or slight distortion can give a site a gradient or an asymmetry that the structure's symmetry forbids. Where it makes a site's atoms differ, the largest is given. An NQR line leaves out the hyperfine field of that order, which would split it.", "The remaining notes are on the crystal's structure and ground state.", "In our tests on oxides of divalent Mn or Ni, the gap in r²SCAN with a U was mostly too narrow, by up to 1.8 eV.", "r²SCAN+U can choose the wrong magnetic order, or give one to a crystal that really has none."], "caution": "Some of these results are doubtful; see the notes after them.", "structure": {"cell": {"a": 9.314, "b": 6.115, "c": 12.295}, "sites": [["Ni", "4a", 0, 0, 0], ["Ni", "4c", 0.0091, 0.25, 0.499], ["Ni", "4c", 0.2601, 0.25, 0.386], ["Ni", "8d", 0.0024, 0.5046, 0.7176], ["Sn", "4c", 0.2404, 0.25, 0.8837], ["B", "4c", 0.2272, 0.25, 0.1423], ["B", "4c", 0.2773, 0.25, 0.6365], ["O", "4c", 0.13, 0.25, 0.6411], ["O", "4c", 0.1505, 0.25, 0.0439], ["O", "4c", 0.1509, 0.25, 0.2377], ["O", "4c", 0.3531, 0.25, 0.5409], ["O", "4c", 0.3535, 0.25, 0.7347], ["O", "4c", 0.3752, 0.25, 0.1409], ["O", "8d", 0.1045, 0.0006, 0.8568], ["O", "8d", 0.1114, 0.51, 0.4221]], "relaxed_in": "r²SCAN+U (U = 2.4 eV on Ni)", "starting_structure": "a measured one from the Crystallography Open Database"}, "values": {"sites": {"Ni1": {"Vzz_1e21_V_per_m2": -7.16, "asymmetry": 0.45, "isotope": "61Ni", "quadrupole_coupling_size_MHz": 28.0, "highest_NQR_line_MHz": 14.5}, "Ni2": {"Vzz_1e21_V_per_m2": -0.24, "asymmetry": 0.58, "isotope": "61Ni", "quadrupole_coupling_size_MHz": 0.938, "highest_NQR_line_MHz": 0.494}, "Ni3": {"Vzz_1e21_V_per_m2": 0.6, "asymmetry": 0.92, "isotope": "61Ni", "quadrupole_coupling_size_MHz": 2.35, "highest_NQR_line_MHz": 1.33}, "Ni4": {"Vzz_1e21_V_per_m2": -8.81, "asymmetry": 0.08, "isotope": "61Ni", "quadrupole_coupling_size_MHz": 34.5, "highest_NQR_line_MHz": 17.3}, "Sn": {"Vzz_1e21_V_per_m2": 13.9, "asymmetry": 0.49}, "B1": {"Vzz_1e21_V_per_m2": 2.69, "asymmetry": 0.22, "Vzz_axis": "along b", "isotope": "11B", "quadrupole_coupling_size_MHz": 2.64, "highest_NQR_line_MHz": 1.33}, "B2": {"Vzz_1e21_V_per_m2": 2.7, "asymmetry": 0.23, "Vzz_axis": "along b", "isotope": "11B", "quadrupole_coupling_size_MHz": 2.65, "highest_NQR_line_MHz": 1.34}, "O1": {"Vzz_1e21_V_per_m2": 5.1, "asymmetry": 0.8, "isotope": "17O", "quadrupole_coupling_size_MHz": 3.15, "highest_NQR_line_MHz": 0.863}, "O2": {"Vzz_1e21_V_per_m2": 5.79, "asymmetry": 0.32, "isotope": "17O", "quadrupole_coupling_size_MHz": 3.58, "highest_NQR_line_MHz": 1.05}, "O3": {"Vzz_1e21_V_per_m2": 5.16, "asymmetry": 0.87, "isotope": "17O", "quadrupole_coupling_size_MHz": 3.2, "highest_NQR_line_MHz": 0.863}, "O4": {"Vzz_1e21_V_per_m2": -5.42, "asymmetry": 0.97, "isotope": "17O", "quadrupole_coupling_size_MHz": 3.36, "highest_NQR_line_MHz": 0.892}, "O5": {"Vzz_1e21_V_per_m2": 5.12, "asymmetry": 0.07, "isotope": "17O", "quadrupole_coupling_size_MHz": 3.17, "highest_NQR_line_MHz": 0.95}, "O6": {"Vzz_1e21_V_per_m2": 5.73, "asymmetry": 0.86, "isotope": "17O", "quadrupole_coupling_size_MHz": 3.55, "highest_NQR_line_MHz": 0.959}, "O7": {"Vzz_1e21_V_per_m2": 3.58, "asymmetry": 0.62, "isotope": "17O", "quadrupole_coupling_size_MHz": 2.21, "highest_NQR_line_MHz": 0.624}, "O8": {"Vzz_1e21_V_per_m2": 5.13, "asymmetry": 0.64, "isotope": "17O", "quadrupole_coupling_size_MHz": 3.18, "highest_NQR_line_MHz": 0.892}}}, "ground_state": {"method": "r²SCAN+U", "program": "our DFT code", "energy_above_hull_meV_per_atom": 0, "magnetic_order": "antiferromagnetic"}, "notes_on_the_results": {"notes": ["By Löwdin's projections, B1's p orbital along the axis of Vzz holds 0.53 electrons, and the two across it 0.63 each on average; B2's p orbital along the axis of Vzz holds 0.53 electrons, and the two across it 0.63 each on average. These counts move charge from anions to cations, so they compare only between sites with like neighbours, and to about 0.03 electron. In our tests an imbalance of under 0.2 electron followed the gradient poorly.", "Where the asymmetry is near 1, Vzz's sign and axis say little."]}, "run_times": {"this_property": ["Our DFT code, r²SCAN+U single point with electric field gradients (72 atoms, 60 k-points, spin-polarised): 4.2 min on 16 vCPUs (AMD EPYC).", "Our DFT code, r²SCAN+U single point (72 atoms, 60 k-points, spin-polarised): 4.4 min on 16 vCPUs (AMD EPYC).", "Together these used 2.3 vCPU-hours."]}}